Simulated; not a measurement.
{"material": "amorphous Y₀.₆Er₀.₄O₁.₅ on 4H-SiC", "family": "amorphous insulators on GaN and silicon carbide", "design": {"channel": "4H-SiC", "host": "Y", "guest": "Er", "share": 0.4, "nitrogen": 0}, "what": "one periodic stack of partly crystallised Y₀.₆Er₀.₄O₁.₅ and 4H-SiC(0001), with two interfaces", "formula": "Er15Y23C120H24O69Si120", "method": "Quenched from the melt with the learned potential PET-MAD, and partly relaxed in r²SCAN (our DFT code) with the channel's inner planes held. The barriers use this stack's line-up, HSE06 edges for the channel, and dielectric-dependent PBE0 edges for the vibrating glass. The channel is two mirrored halves, whose backs are capped with hydrogen and face each other across a gap.", "check_against_measurements": {"summary": "Barriers for holes were compared with 18 photoemission values from three groups, mostly of simple oxides on GaN. A change of insulator within one group's values was 0.63 eV off, against 1.03 eV for predicting no change, but among the metal oxides alone it was hardly better than predicting no change. Barriers for electrons failed the same check (1.6 eV off, no better than no change), and oxynitrides, the interface's own dipole and the other properties are unchecked.", "properties": {"barrier for holes": {"bar": "missed, with an error in a change of 0.63 eV, where 0.5 was allowed and predicting no change gives 1.03", "least_change_taken_as_resolved": "0.65 eV"}}, "failed": {"barrier for electrons": "an error in a change of 1.63 eV, against a bar of 0.50 and 1.60 for predicting no change"}}, "known_limit": "Against 12 measured cases on GaN and SiC, ten of this method's conduction edges were within about 0.8 eV, as often high as low. MgO's was about 3 eV too low, and that of an oxide of Al and Ti 1.5 eV too high. So a change in the barrier for electrons between insulators was no better than predicting none. Where our DFT code holds a lanthanide's 4f shell in the core, it uses pslibrary's PAW files with an added f projector. That projector was set by agreement with VASP, so a repeat in VASP isn't wholly independent.", "caveats": ["The learned potential treated Er as Y. DFT has Er with its 4f shell in the core, so the edges leave out any 4f levels.", "By our own rule, a cell is partly crystallised if its cations' strongest Bragg peak is over half a perfect crystal's. Glassy ones have 0.15 to 0.4 of it, and some lie between.", "The hybrid's gaps of these glasses can miss those of real films by about 2 eV either way. Silica's is 9.9 eV against a measured 8.9 (Afanas'ev and Stesmans, 2000), and MgO's barriers on GaN are 2.3 eV for holes and 0.1 for electrons, against a measured 1.2 and 2.8 (Supardan and colleagues, 2019)."], "quench_ps": 13.8, "partly_crystallised": true, "strongest_bragg_peak_of_the_cations": 0.523, "barriers_ev": {"electrons": 0.03, "holes": 2.437}, "r2scan_gap_at_one_k_point_ev": 2.023, "largest_force_left_ev_angstrom": 0.072, "structure_from_learned_potential": {"lattice_angstrom": [[9.228, 5.328, 0.0], [-9.228, 5.328, 0.0], [0.0, 0.0, 47.857]], "sites_fractional": [["Si", 0.0007, 0.4969, 0.5736], ["Si", 0.1675, 0.8367, 0.5732], ["Si", 0.9988, 0.0072, 0.5722], ["Si", 0.1716, 0.3377, 0.5731], ["Si", 0.3323, 0.6739, 0.5722], ["Si", 0.3292, 0.165, 0.5728], ["Si", 0.5032, 0.5035, 0.5735], ["Si", 0.6664, 0.8357, 0.5721], ["Si", 0.4972, 0.9982, 0.5716], ["Si", 0.6645, 0.3344, 0.5736], ["Si", 0.8366, 0.6718, 0.5736], ["Si", 0.8347, 0.1667, 0.5721], ["C", 0.1633, 0.6676, 0.5597], ["C", 0.3326, 0.0011, 0.5591], ["C", 0.1677, 0.1708, 0.5591], ["C", 0.3366, 0.5057, 0.5603], ["C", 0.4996, 0.8347, 0.5586], ["C", 0.4986, 0.3342, 0.5604], ["C", 0.6686, 0.6679, 0.5598], ["C", 0.8319, 0.0015, 0.5586], ["C", 0.6667, 0.1686, 0.5601], ["C", 0.8335, 0.5011, 0.561], ["C", 0.0012, 0.8381, 0.5602], ["C", 0.0025, 0.3333, 0.5596], ["Si", 0.1657, 0.6667, 0.5203], ["Si", 0.3328, 0.0, 0.5199], ["Si", 0.1668, 0.1675, 0.52], ["Si", 0.334, 0.501, 0.5204], ["Si", 0.4998, 0.8334, 0.5197], ["Si", 0.4998, 0.3335, 0.5205], ["Si", 0.667, 0.6666, 0.5203], ["Si", 0.8331, 0.0002, 0.5197], ["Si", 0.6667, 0.1672, 0.5203], ["Si", 0.8332, 0.5002, 0.5207], ["Si", 0.0001, 0.834, 0.5204], ["Si", 0.0007, 0.3333, 0.5202], ["C", 0.1667, 0.5, 0.507], ["C", 0.3333, 0.8333, 0.507], ["C", 0.1667, 1.0, 0.507], ["C", 0.3333, 0.3333, 0.507], ["C", 0.5, 0.6667, 0.507], ["C", 0.5, 0.1667, 0.507], ["C", 0.6667, 0.5, 0.507], ["C", 0.8333, 0.8333, 0.507], ["C", 0.6667, 1.0, 0.507], ["C", 0.8333, 0.3333, 0.507], ["C", 0.0, 0.6667, 0.507], ["C", 0.0, 0.1667, 0.507], ["Si", 0.1667, 0.5, 0.4674], ["Si", 0.3333, 0.8333, 0.4674], ["Si", 0.1667, 1.0, 0.4674], ["Si", 0.3333, 0.3333, 0.4674], ["Si", 0.5, 0.6667, 0.4674], ["Si", 0.5, 0.1667, 0.4674], ["Si", 0.6667, 0.5, 0.4674], ["Si", 0.8333, 0.8333, 0.4674], ["Si", 0.6667, 1.0, 0.4674], ["Si", 0.8333, 0.3333, 0.4674], ["Si", 0.0, 0.6667, 0.4674], ["Si", 0.0, 0.1667, 0.4674], ["C", 0.1667, 0.6667, 0.4542], ["C", 0.3333, 0.0, 0.4542], ["C", 0.1667, 0.1667, 0.4542], ["C", 0.3333, 0.5, 0.4542], ["C", 0.5, 0.8333, 0.4542], ["C", 0.5, 0.3333, 0.4542], ["C", 0.6667, 0.6667, 0.4542], ["C", 0.8333, 0.0, 0.4542], ["C", 0.6667, 0.1667, 0.4542], ["C", 0.8333, 0.5, 0.4542], ["C", 0.0, 0.8333, 0.4542], ["C", 0.0, 0.3333, 0.4542], ["Si", 0.1667, 0.6667, 0.4148], ["Si", 0.3333, 0.0, 0.4148], ["Si", 0.1667, 0.1667, 0.4148], ["Si", 0.3333, 0.5, 0.4148], ["Si", 0.5, 0.8333, 0.4148], ["Si", 0.5, 0.3333, 0.4148], ["Si", 0.6667, 0.6667, 0.4148], ["Si", 0.8333, 0.0, 0.4148], ["Si", 0.6667, 0.1667, 0.4148], ["Si", 0.8333, 0.5, 0.4148], ["Si", 0.0, 0.8333, 0.4148], ["Si", 0.0, 0.3333, 0.4148], ["C", 1.0, 0.5, 0.4017], ["C", 0.1667, 0.8333, 0.4017], ["C", 0.0, 0.0, 0.4017], ["C", 0.1667, 0.3333, 0.4017], ["C", 0.3333, 0.6667, 0.4017], ["C", 0.3333, 0.1667, 0.4017], ["C", 0.5, 0.5, 0.4017], ["C", 0.6667, 0.8333, 0.4017], ["C", 0.5, 1.0, 0.4017], ["C", 0.6667, 0.3333, 0.4017], ["C", 0.8333, 0.6667, 0.4017], ["C", 0.8333, 0.1667, 0.4017], ["Si", 1.0, 0.5, 0.3622], ["Si", 0.1667, 0.8333, 0.3622], ["Si", 0.0, 0.0, 0.3622], ["Si", 0.1667, 0.3333, 0.3622], ["Si", 0.3333, 0.6667, 0.3622], ["Si", 0.3333, 0.1667, 0.3622], ["Si", 0.5, 0.5, 0.3622], ["Si", 0.6667, 0.8333, 0.3622], ["Si", 0.5, 1.0, 0.3622], ["Si", 0.6667, 0.3333, 0.3622], ["Si", 0.8333, 0.6667, 0.3622], ["Si", 0.8333, 0.1667, 0.3622], ["C", 0.1667, 0.6667, 0.349], ["C", 0.3333, 0.0, 0.349], ["C", 0.1667, 0.1667, 0.349], ["C", 0.3333, 0.5, 0.349], ["C", 0.5, 0.8333, 0.349], ["C", 0.5, 0.3333, 0.349], ["C", 0.6667, 0.6667, 0.349], ["C", 0.8333, 0.0, 0.349], ["C", 0.6667, 0.1667, 0.349], ["C", 0.8333, 0.5, 0.349], ["C", 0.0, 0.8333, 0.349], ["C", 0.0, 0.3333, 0.349], ["H", 0.1667, 0.6667, 0.3266], ["H", 0.3333, 0.0, 0.3266], ["H", 0.1667, 0.1667, 0.3266], ["H", 0.3333, 0.5, 0.3266], ["H", 0.5, 0.8333, 0.3266], ["H", 0.5, 0.3333, 0.3266], ["H", 0.6667, 0.6667, 0.3266], ["H", 0.8333, 0.0, 0.3266], ["H", 0.6667, 0.1667, 0.3266], ["H", 0.8333, 0.5, 0.3266], ["H", 0.0, 0.8333, 0.3266], ["H", 0.0, 0.3333, 0.3266], ["Si", 0.9983, 0.4987, 0.9989], ["Si", 0.1688, 0.8407, 0.9983], ["Si", 0.9972, 0.0031, 0.9998], ["Si", 0.1693, 0.3352, 0.9987], ["Si", 0.3353, 0.6691, 0.0071], ["Si", 0.334, 0.1696, 0.9998], ["Si", 0.5082, 0.5051, 0.9992], ["Si", 0.6681, 0.8331, 0.9995], ["Si", 0.5023, 0.0034, 0.999], ["Si", 0.6664, 0.3324, 0.0008], ["Si", 0.838, 0.6751, 0.9993], ["Si", 0.8362, 0.1702, 0.9985], ["C", 0.1665, 0.6695, 0.0116], ["C", 0.3354, 0.003, 0.0127], ["C", 0.1674, 0.1695, 0.0127], ["C", 0.3366, 0.5016, 0.0126], ["C", 0.5013, 0.836, 0.0133], ["C", 0.5003, 0.335, 0.0131], ["C", 0.6698, 0.6693, 0.0134], ["C", 0.8321, 0.0024, 0.0131], ["C", 0.6691, 0.1675, 0.0132], ["C", 0.8345, 0.5029, 0.0126], ["C", 0.0036, 0.8387, 0.0131], ["C", 0.0036, 0.3359, 0.0125], ["Si", 0.1657, 0.6673, 0.0527], ["Si", 0.3335, 0.001, 0.0522], ["Si", 0.1664, 0.1668, 0.0523], ["Si", 0.3339, 0.4995, 0.053], ["Si", 0.501, 0.8346, 0.0532], ["Si", 0.5002, 0.3335, 0.0525], ["Si", 0.6678, 0.6671, 0.0524], ["Si", 0.8333, 0.0005, 0.0523], ["Si", 0.6673, 0.1668, 0.0524], ["Si", 0.8332, 0.5003, 0.0522], ["Si", 0.0006, 0.8347, 0.0523], ["Si", 1.0, 0.333, 0.0521], ["C", 0.1667, 0.5, 0.0657], ["C", 0.3333, 0.8333, 0.0657], ["C", 0.1667, 1.0, 0.0657], ["C", 0.3333, 0.3333, 0.0657], ["C", 0.5, 0.6667, 0.0657], ["C", 0.5, 0.1667, 0.0657], ["C", 0.6667, 0.5, 0.0657], ["C", 0.8333, 0.8333, 0.0657], ["C", 0.6667, 1.0, 0.0657], ["C", 0.8333, 0.3333, 0.0657], ["C", 0.0, 0.6667, 0.0657], ["C", 0.0, 0.1667, 0.0657], ["Si", 0.1667, 0.5, 0.1052], ["Si", 0.3333, 0.8333, 0.1052], ["Si", 0.1667, 1.0, 0.1052], ["Si", 0.3333, 0.3333, 0.1052], ["Si", 0.5, 0.6667, 0.1052], ["Si", 0.5, 0.1667, 0.1052], ["Si", 0.6667, 0.5, 0.1052], ["Si", 0.8333, 0.8333, 0.1052], ["Si", 0.6667, 1.0, 0.1052], ["Si", 0.8333, 0.3333, 0.1052], ["Si", 0.0, 0.6667, 0.1052], ["Si", 0.0, 0.1667, 0.1052], ["C", 0.1667, 0.6667, 0.1184], ["C", 0.3333, 0.0, 0.1184], ["C", 0.1667, 0.1667, 0.1184], ["C", 0.3333, 0.5, 0.1184], ["C", 0.5, 0.8333, 0.1184], ["C", 0.5, 0.3333, 0.1184], ["C", 0.6667, 0.6667, 0.1184], ["C", 0.8333, 0.0, 0.1184], ["C", 0.6667, 0.1667, 0.1184], ["C", 0.8333, 0.5, 0.1184], ["C", 0.0, 0.8333, 0.1184], ["C", 0.0, 0.3333, 0.1184], ["Si", 0.1667, 0.6667, 0.1578], ["Si", 0.3333, 0.0, 0.1578], ["Si", 0.1667, 0.1667, 0.1578], ["Si", 0.3333, 0.5, 0.1578], ["Si", 0.5, 0.8333, 0.1578], ["Si", 0.5, 0.3333, 0.1578], ["Si", 0.6667, 0.6667, 0.1578], ["Si", 0.8333, 0.0, 0.1578], ["Si", 0.6667, 0.1667, 0.1578], ["Si", 0.8333, 0.5, 0.1578], ["Si", 0.0, 0.8333, 0.1578], ["Si", 0.0, 0.3333, 0.1578], ["C", 1.0, 0.5, 0.1709], ["C", 0.1667, 0.8333, 0.1709], ["C", 0.0, 0.0, 0.1709], ["C", 0.1667, 0.3333, 0.1709], ["C", 0.3333, 0.6667, 0.1709], ["C", 0.3333, 0.1667, 0.1709], ["C", 0.5, 0.5, 0.1709], ["C", 0.6667, 0.8333, 0.1709], ["C", 0.5, 1.0, 0.1709], ["C", 0.6667, 0.3333, 0.1709], ["C", 0.8333, 0.6667, 0.1709], ["C", 0.8333, 0.1667, 0.1709], ["Si", 1.0, 0.5, 0.2104], ["Si", 0.1667, 0.8333, 0.2104], ["Si", 0.0, 0.0, 0.2104], ["Si", 0.1667, 0.3333, 0.2104], ["Si", 0.3333, 0.6667, 0.2104], ["Si", 0.3333, 0.1667, 0.2104], ["Si", 0.5, 0.5, 0.2104], ["Si", 0.6667, 0.8333, 0.2104], ["Si", 0.5, 1.0, 0.2104], ["Si", 0.6667, 0.3333, 0.2104], ["Si", 0.8333, 0.6667, 0.2104], ["Si", 0.8333, 0.1667, 0.2104], ["C", 0.1667, 0.6667, 0.2236], ["C", 0.3333, 0.0, 0.2236], ["C", 0.1667, 0.1667, 0.2236], ["C", 0.3333, 0.5, 0.2236], ["C", 0.5, 0.8333, 0.2236], ["C", 0.5, 0.3333, 0.2236], ["C", 0.6667, 0.6667, 0.2236], ["C", 0.8333, 0.0, 0.2236], ["C", 0.6667, 0.1667, 0.2236], ["C", 0.8333, 0.5, 0.2236], ["C", 0.0, 0.8333, 0.2236], ["C", 0.0, 0.3333, 0.2236], ["H", 0.1667, 0.6667, 0.246], ["H", 0.3333, 0.0, 0.246], ["H", 0.1667, 0.1667, 0.246], ["H", 0.3333, 0.5, 0.246], ["H", 0.5, 0.8333, 0.246], ["H", 0.5, 0.3333, 0.246], ["H", 0.6667, 0.6667, 0.246], ["H", 0.8333, 0.0, 0.246], ["H", 0.6667, 0.1667, 0.246], ["H", 0.8333, 0.5, 0.246], ["H", 0.0, 0.8333, 0.246], ["H", 0.0, 0.3333, 0.246], ["O", 0.1852, 0.3448, 0.9645], ["Er", 0.3205, 0.0547, 0.6988], ["O", 0.3963, 0.293, 0.7152], ["Y", 0.14, 0.9965, 0.9398], ["O", 0.3153, 0.1562, 0.6069], ["O", 0.834, 0.4916, 0.8032], ["O", 0.0115, 0.9972, 0.7886], ["Er", 0.8262, 0.2719, 0.7016], ["O", 0.4907, 0.9894, 0.6057], ["Y", 0.376, 0.1946, 0.8654], ["O", 0.5059, 0.5029, 0.6084], ["O", 0.9524, 0.1426, 0.9096], ["O", 0.3744, 0.3035, 0.7922], ["O", 0.8393, 0.64, 0.8581], ["Y", 0.9068, 0.5563, 0.6389], ["O", 0.7358, 0.721, 0.8087], ["O", 0.1063, 0.726, 0.6593], ["O", 0.7924, 0.2281, 0.859], ["Y", 0.7668, 0.4132, 0.8758], ["Y", 0.7093, 0.7316, 0.6381], ["O", 0.5088, 0.5033, 0.9657], ["O", 0.796, 0.9632, 0.85], ["O", 0.6796, 0.2524, 0.768], ["Er", 0.6573, 0.1529, 0.6312], ["O", 0.6974, 0.3743, 0.7164], ["O", 0.6486, 0.8306, 0.8979], ["Er", 0.1513, 0.2322, 0.8089], ["O", 0.1843, 0.3511, 0.6077], ["O", 0.233, 0.1517, 0.6651], ["Y", 0.0265, 0.3496, 0.933], ["O", 0.9985, 0.4798, 0.6075], ["O", 0.5048, 0.7639, 0.6556], ["O", 0.7123, 0.537, 0.6593], ["O", 0.4418, 0.7654, 0.8502], ["O", 0.6688, 0.8849, 0.764], ["O", 0.4648, 0.1002, 0.6573], ["Y", 0.4821, 0.2783, 0.7551], ["Y", 0.916, 0.9754, 0.6999], ["Er", 0.1377, 0.9289, 0.7638], ["O", 0.9017, 0.8961, 0.6594], ["O", 0.6604, 0.3254, 0.9666], ["Y", 0.3168, 0.5403, 0.8662], ["O", 0.6157, 0.3846, 0.9103], ["Er", 0.6095, 0.5022, 0.6992], ["O", 0.244, 0.435, 0.9071], ["O", 0.1701, 0.8514, 0.9644], ["O", 0.9916, 0.4688, 0.7234], ["Er", 0.8437, 0.4832, 0.755], ["Y", 0.1076, 0.9734, 0.635], ["O", 0.5923, 0.3122, 0.84], ["Y", 0.1648, 0.6207, 0.6956], ["Y", 0.7432, 0.7351, 0.7581], ["O", 0.5068, 0.0043, 0.9656], ["Er", 0.9785, 0.1833, 0.8652], ["O", 0.5906, 0.0178, 0.805], ["O", 0.9411, 0.7201, 0.7611], ["O", 0.3789, 0.0382, 0.747], ["O", 0.1486, 0.3869, 0.8414], ["Y", 0.3391, 0.8478, 0.6396], ["O", 0.6312, 0.0858, 0.9114], ["O", 0.9989, 0.0273, 0.6058], ["Er", 0.5213, 0.7977, 0.7001], ["O", 0.317, 0.1537, 0.911], ["Y", 0.2423, 0.3461, 0.6938], ["O", 0.922, 0.1983, 0.8057], ["Y", 0.3663, 0.3722, 0.9345], ["O", 0.8383, 0.3212, 0.6572], ["O", 0.6662, 0.8357, 0.6055], ["O", 0.1761, 0.8478, 0.6074], ["O", 0.4956, 0.5122, 0.853], ["O", 0.9233, 0.4547, 0.9088], ["Er", 0.7905, 0.9657, 0.8044], ["O", 0.3402, 0.5814, 0.7104], ["O", 0.1031, 0.9817, 0.7193], ["O", 0.33, 0.1707, 0.9649], ["O", 0.8351, 0.1662, 0.6065], ["O", 0.7073, 0.7443, 0.711], ["Y", 0.7428, 0.9858, 0.9344], ["O", 0.8475, 0.1799, 0.9645], ["Y", 0.375, 0.8854, 0.824], ["Y", 0.0076, 0.2763, 0.6383], ["O", 0.327, 0.6902, 0.6062], ["O", 0.6571, 0.8282, 0.9665], ["O", 0.6864, 0.0381, 0.7131], ["O", 0.653, 0.3266, 0.6087], ["O", 0.432, 0.4521, 0.6661], ["Y", 0.4565, 0.3001, 0.6384], ["O", 0.4112, 0.0165, 0.8592], ["O", 0.9935, 0.2015, 0.6876], ["O", 0.993, 0.4943, 0.965], ["O", 0.3451, 0.8524, 0.6941], ["O", 0.1665, 0.1413, 0.848], ["Y", 0.8124, 0.5065, 0.9417], ["O", 0.8447, 0.6793, 0.6083], ["O", 0.1674, 0.4689, 0.6624], ["O", 0.9919, 0.0097, 0.9658], ["Er", 0.5169, 0.1611, 0.9353], ["Y", 0.3525, 0.5468, 0.6337], ["Er", 0.6931, 0.7326, 0.8635], ["O", 0.8474, 0.6866, 0.9657], ["Er", 0.5851, 0.0289, 0.7562], ["O", 0.635, 0.5081, 0.7607], ["Y", 0.9424, 0.7143, 0.8161], ["Er", 0.6083, 0.9886, 0.8721], ["O", 0.1739, 0.8298, 0.8029], ["Y", 0.5824, 0.4713, 0.8139], ["Er", 0.7526, 0.2569, 0.8144]]}, "structure_after_r2scan": {"lattice_angstrom": [[9.228, 5.328, 0.0], [-9.228, 5.328, 0.0], [0.0, 0.0, 47.857]], "sites_fractional": [["Si", 0.9989, 0.494, 0.5735], ["Si", 0.1667, 0.8328, 0.573], ["Si", 0.9968, 0.0056, 0.5727], ["Si", 0.1676, 0.3336, 0.573], ["Si", 0.3312, 0.6695, 0.5724], ["Si", 0.3269, 0.162, 0.5731], ["Si", 0.5009, 0.5008, 0.5733], ["Si", 0.6655, 0.8336, 0.5724], ["Si", 0.4953, 0.9943, 0.5717], ["Si", 0.6641, 0.3307, 0.5731], ["Si", 0.8347, 0.667, 0.5735], ["Si", 0.8313, 0.1635, 0.5719], ["C", 0.1627, 0.6645, 0.5598], ["C", 0.3313, 0.9988, 0.5593], ["C", 0.1658, 0.1678, 0.5593], ["C", 0.3341, 0.5017, 0.5604], ["C", 0.4984, 0.8315, 0.5588], ["C", 0.4973, 0.3314, 0.5608], ["C", 0.6672, 0.6655, 0.5601], ["C", 0.8305, 0.9992, 0.5587], ["C", 0.6641, 0.1648, 0.5599], ["C", 0.8323, 0.498, 0.5607], ["C", 0.9999, 0.8359, 0.5608], ["C", 0.9997, 0.3303, 0.5596], ["Si", 0.1657, 0.6662, 0.5203], ["Si", 0.3327, 0.9997, 0.52], ["Si", 0.1664, 0.1669, 0.5201], ["Si", 0.3336, 0.5004, 0.5204], ["Si", 0.4996, 0.8328, 0.5198], ["Si", 0.4994, 0.3329, 0.5205], ["Si", 0.6667, 0.6663, 0.5204], ["Si", 0.833, 0.9999, 0.5198], ["Si", 0.6661, 0.1663, 0.5201], ["Si", 0.8331, 0.4996, 0.5206], ["Si", 1.0, 0.8339, 0.5206], ["Si", 0.0002, 0.3327, 0.5201], ["C", 0.1667, 0.5, 0.507], ["C", 0.3333, 0.8333, 0.507], ["C", 0.1667, 1.0, 0.507], ["C", 0.3333, 0.3333, 0.507], ["C", 0.5, 0.6667, 0.507], ["C", 0.5, 0.1667, 0.507], ["C", 0.6667, 0.5, 0.507], ["C", 0.8333, 0.8333, 0.507], ["C", 0.6667, 1.0, 0.507], ["C", 0.8333, 0.3333, 0.507], ["C", 0.0, 0.6667, 0.507], ["C", 0.0, 0.1667, 0.507], ["Si", 0.1667, 0.5, 0.4674], ["Si", 0.3333, 0.8333, 0.4674], ["Si", 0.1667, 1.0, 0.4674], ["Si", 0.3333, 0.3333, 0.4674], ["Si", 0.5, 0.6667, 0.4674], ["Si", 0.5, 0.1667, 0.4674], ["Si", 0.6667, 0.5, 0.4674], ["Si", 0.8333, 0.8333, 0.4674], ["Si", 0.6667, 1.0, 0.4674], ["Si", 0.8333, 0.3333, 0.4674], ["Si", 0.0, 0.6667, 0.4674], ["Si", 0.0, 0.1667, 0.4674], ["C", 0.1667, 0.6667, 0.4542], ["C", 0.3333, 0.0, 0.4542], ["C", 0.1667, 0.1667, 0.4542], ["C", 0.3333, 0.5, 0.4542], ["C", 0.5, 0.8333, 0.4542], ["C", 0.5, 0.3333, 0.4542], ["C", 0.6667, 0.6667, 0.4542], ["C", 0.8333, 0.0, 0.4542], ["C", 0.6667, 0.1667, 0.4542], ["C", 0.8333, 0.5, 0.4542], ["C", 0.0, 0.8333, 0.4542], ["C", 0.0, 0.3333, 0.4542], ["Si", 0.1667, 0.6667, 0.4148], ["Si", 0.3333, 0.0, 0.4148], ["Si", 0.1667, 0.1667, 0.4148], ["Si", 0.3333, 0.5, 0.4148], ["Si", 0.5, 0.8333, 0.4148], ["Si", 0.5, 0.3333, 0.4148], ["Si", 0.6667, 0.6667, 0.4148], ["Si", 0.8333, 0.0, 0.4148], ["Si", 0.6667, 0.1667, 0.4148], ["Si", 0.8333, 0.5, 0.4148], ["Si", 0.0, 0.8333, 0.4148], ["Si", 0.0, 0.3333, 0.4148], ["C", 1.0, 0.5, 0.4017], ["C", 0.1667, 0.8333, 0.4017], ["C", 0.0, 0.0, 0.4017], ["C", 0.1667, 0.3333, 0.4017], ["C", 0.3333, 0.6667, 0.4017], ["C", 0.3333, 0.1667, 0.4017], ["C", 0.5, 0.5, 0.4017], ["C", 0.6667, 0.8333, 0.4017], ["C", 0.5, 1.0, 0.4017], ["C", 0.6667, 0.3333, 0.4017], ["C", 0.8333, 0.6667, 0.4017], ["C", 0.8333, 0.1667, 0.4017], ["Si", 1.0, 0.5, 0.3622], ["Si", 0.1667, 0.8333, 0.3622], ["Si", 0.0, 0.0, 0.3622], ["Si", 0.1667, 0.3333, 0.3622], ["Si", 0.3333, 0.6667, 0.3622], ["Si", 0.3333, 0.1667, 0.3622], ["Si", 0.5, 0.5, 0.3622], ["Si", 0.6667, 0.8333, 0.3622], ["Si", 0.5, 1.0, 0.3622], ["Si", 0.6667, 0.3333, 0.3622], ["Si", 0.8333, 0.6667, 0.3622], ["Si", 0.8333, 0.1667, 0.3622], ["C", 0.1667, 0.6667, 0.349], ["C", 0.3333, 0.0, 0.349], ["C", 0.1667, 0.1667, 0.349], ["C", 0.3333, 0.5, 0.349], ["C", 0.5, 0.8333, 0.349], ["C", 0.5, 0.3333, 0.349], ["C", 0.6667, 0.6667, 0.349], ["C", 0.8333, 0.0, 0.349], ["C", 0.6667, 0.1667, 0.349], ["C", 0.8333, 0.5, 0.349], ["C", 0.0, 0.8333, 0.349], ["C", 0.0, 0.3333, 0.349], ["H", 0.1667, 0.6667, 0.3266], ["H", 0.3333, 0.0, 0.3266], ["H", 0.1667, 0.1667, 0.3266], ["H", 0.3333, 0.5, 0.3266], ["H", 0.5, 0.8333, 0.3266], ["H", 0.5, 0.3333, 0.3266], ["H", 0.6667, 0.6667, 0.3266], ["H", 0.8333, 0.0, 0.3266], ["H", 0.6667, 0.1667, 0.3266], ["H", 0.8333, 0.5, 0.3266], ["H", 0.0, 0.8333, 0.3266], ["H", 0.0, 0.3333, 0.3266], ["Si", 0.998, 0.4961, 0.9988], ["Si", 0.1687, 0.8368, 0.9989], ["Si", 0.9972, 0.0008, 0.9995], ["Si", 0.1688, 0.3332, 0.9989], ["Si", 0.3351, 0.6676, 0.0068], ["Si", 0.3335, 0.1665, 0.9999], ["Si", 0.5071, 0.5028, 0.9992], ["Si", 0.667, 0.8309, 0.9995], ["Si", 0.5015, 0.001, 0.9992], ["Si", 0.6653, 0.3297, 0.0006], ["Si", 0.8371, 0.6721, 0.9989], ["Si", 0.8354, 0.1675, 0.9982], ["C", 0.1656, 0.6663, 0.0119], ["C", 0.3349, 0.0008, 0.0128], ["C", 0.1671, 0.1673, 0.0126], ["C", 0.3361, 0.5002, 0.0125], ["C", 0.501, 0.8343, 0.0133], ["C", 0.4998, 0.333, 0.013], ["C", 0.6694, 0.6673, 0.0132], ["C", 0.8321, 0.0004, 0.0128], ["C", 0.6689, 0.1658, 0.013], ["C", 0.8338, 0.5005, 0.0123], ["C", 0.0027, 0.8361, 0.0129], ["C", 0.0026, 0.3334, 0.0123], ["Si", 0.1657, 0.6666, 0.0528], ["Si", 0.3335, 0.0007, 0.0522], ["Si", 0.1661, 0.1663, 0.0522], ["Si", 0.3338, 0.4994, 0.053], ["Si", 0.5008, 0.8342, 0.0532], ["Si", 0.5001, 0.3331, 0.0524], ["Si", 0.6678, 0.6667, 0.0523], ["Si", 0.8333, 0.0001, 0.0521], ["Si", 0.6672, 0.1665, 0.0522], ["Si", 0.833, 0.4998, 0.052], ["Si", 0.0003, 0.8343, 0.0521], ["Si", 0.9997, 0.3324, 0.052], ["C", 0.1667, 0.5, 0.0657], ["C", 0.3333, 0.8333, 0.0657], ["C", 0.1667, 1.0, 0.0657], ["C", 0.3333, 0.3333, 0.0657], ["C", 0.5, 0.6667, 0.0657], ["C", 0.5, 0.1667, 0.0657], ["C", 0.6667, 0.5, 0.0657], ["C", 0.8333, 0.8333, 0.0657], ["C", 0.6667, 1.0, 0.0657], ["C", 0.8333, 0.3333, 0.0657], ["C", 0.0, 0.6667, 0.0657], ["C", 0.0, 0.1667, 0.0657], ["Si", 0.1667, 0.5, 0.1052], ["Si", 0.3333, 0.8333, 0.1052], ["Si", 0.1667, 1.0, 0.1052], ["Si", 0.3333, 0.3333, 0.1052], ["Si", 0.5, 0.6667, 0.1052], ["Si", 0.5, 0.1667, 0.1052], ["Si", 0.6667, 0.5, 0.1052], ["Si", 0.8333, 0.8333, 0.1052], ["Si", 0.6667, 1.0, 0.1052], ["Si", 0.8333, 0.3333, 0.1052], ["Si", 0.0, 0.6667, 0.1052], ["Si", 0.0, 0.1667, 0.1052], ["C", 0.1667, 0.6667, 0.1184], ["C", 0.3333, 0.0, 0.1184], ["C", 0.1667, 0.1667, 0.1184], ["C", 0.3333, 0.5, 0.1184], ["C", 0.5, 0.8333, 0.1184], ["C", 0.5, 0.3333, 0.1184], ["C", 0.6667, 0.6667, 0.1184], ["C", 0.8333, 0.0, 0.1184], ["C", 0.6667, 0.1667, 0.1184], ["C", 0.8333, 0.5, 0.1184], ["C", 0.0, 0.8333, 0.1184], ["C", 0.0, 0.3333, 0.1184], ["Si", 0.1667, 0.6667, 0.1578], ["Si", 0.3333, 0.0, 0.1578], ["Si", 0.1667, 0.1667, 0.1578], ["Si", 0.3333, 0.5, 0.1578], ["Si", 0.5, 0.8333, 0.1578], ["Si", 0.5, 0.3333, 0.1578], ["Si", 0.6667, 0.6667, 0.1578], ["Si", 0.8333, 0.0, 0.1578], ["Si", 0.6667, 0.1667, 0.1578], ["Si", 0.8333, 0.5, 0.1578], ["Si", 0.0, 0.8333, 0.1578], ["Si", 0.0, 0.3333, 0.1578], ["C", 1.0, 0.5, 0.1709], ["C", 0.1667, 0.8333, 0.1709], ["C", 0.0, 0.0, 0.1709], ["C", 0.1667, 0.3333, 0.1709], ["C", 0.3333, 0.6667, 0.1709], ["C", 0.3333, 0.1667, 0.1709], ["C", 0.5, 0.5, 0.1709], ["C", 0.6667, 0.8333, 0.1709], ["C", 0.5, 1.0, 0.1709], ["C", 0.6667, 0.3333, 0.1709], ["C", 0.8333, 0.6667, 0.1709], ["C", 0.8333, 0.1667, 0.1709], ["Si", 1.0, 0.5, 0.2104], ["Si", 0.1667, 0.8333, 0.2104], ["Si", 0.0, 0.0, 0.2104], ["Si", 0.1667, 0.3333, 0.2104], ["Si", 0.3333, 0.6667, 0.2104], ["Si", 0.3333, 0.1667, 0.2104], ["Si", 0.5, 0.5, 0.2104], ["Si", 0.6667, 0.8333, 0.2104], ["Si", 0.5, 1.0, 0.2104], ["Si", 0.6667, 0.3333, 0.2104], ["Si", 0.8333, 0.6667, 0.2104], ["Si", 0.8333, 0.1667, 0.2104], ["C", 0.1667, 0.6667, 0.2236], ["C", 0.3333, 0.0, 0.2236], ["C", 0.1667, 0.1667, 0.2236], ["C", 0.3333, 0.5, 0.2236], ["C", 0.5, 0.8333, 0.2236], ["C", 0.5, 0.3333, 0.2236], ["C", 0.6667, 0.6667, 0.2236], ["C", 0.8333, 0.0, 0.2236], ["C", 0.6667, 0.1667, 0.2236], ["C", 0.8333, 0.5, 0.2236], ["C", 0.0, 0.8333, 0.2236], ["C", 0.0, 0.3333, 0.2236], ["H", 0.1667, 0.6667, 0.246], ["H", 0.3333, 0.0, 0.246], ["H", 0.1667, 0.1667, 0.246], ["H", 0.3333, 0.5, 0.246], ["H", 0.5, 0.8333, 0.246], ["H", 0.5, 0.3333, 0.246], ["H", 0.6667, 0.6667, 0.246], ["H", 0.8333, 0.0, 0.246], ["H", 0.6667, 0.1667, 0.246], ["H", 0.8333, 0.5, 0.246], ["H", 0.0, 0.8333, 0.246], ["H", 0.0, 0.3333, 0.246], ["O", 0.1842, 0.3415, 0.9645], ["Er", 0.3147, 0.031, 0.7003], ["O", 0.3853, 0.2696, 0.7157], ["Y", 0.1407, 0.9836, 0.9403], ["O", 0.3124, 0.1532, 0.6074], ["O", 0.8278, 0.4676, 0.8033], ["O", 0.0148, 0.9833, 0.789], ["Er", 0.813, 0.25, 0.702], ["O", 0.4879, 0.9829, 0.606], ["Y", 0.3724, 0.1698, 0.8656], ["O", 0.5028, 0.5003, 0.6086], ["O", 0.9481, 0.1373, 0.9083], ["O", 0.3684, 0.2856, 0.7929], ["O", 0.8232, 0.6195, 0.8568], ["Y", 0.8966, 0.5392, 0.6388], ["O", 0.7317, 0.7068, 0.8079], ["O", 0.1017, 0.6981, 0.6589], ["O", 0.7909, 0.2101, 0.8584], ["Y", 0.7625, 0.3965, 0.8758], ["Y", 0.6958, 0.712, 0.6365], ["O", 0.506, 0.4979, 0.9655], ["O", 0.7957, 0.9498, 0.8484], ["O", 0.6757, 0.2338, 0.7677], ["Er", 0.6504, 0.1435, 0.6314], ["O", 0.6925, 0.365, 0.7163], ["O", 0.6587, 0.8261, 0.8966], ["Er", 0.1479, 0.2109, 0.8098], ["O", 0.1752, 0.3424, 0.6077], ["O", 0.176, 0.0887, 0.6727], ["Y", 0.0259, 0.3429, 0.9329], ["O", 0.9945, 0.4752, 0.6075], ["O", 0.4975, 0.7412, 0.6565], ["O", 0.6863, 0.5031, 0.6578], ["O", 0.4536, 0.7483, 0.8499], ["O", 0.671, 0.8728, 0.7631], ["O", 0.4537, 0.0924, 0.6571], ["Y", 0.4752, 0.2593, 0.7556], ["Y", 0.9489, 0.9569, 0.6959], ["Er", 0.1344, 0.9043, 0.7658], ["O", 0.8954, 0.8538, 0.6573], ["O", 0.6585, 0.3202, 0.9663], ["Y", 0.3139, 0.5208, 0.8662], ["O", 0.6169, 0.3703, 0.9101], ["Er", 0.5939, 0.478, 0.6984], ["O", 0.244, 0.4237, 0.907], ["O", 0.1721, 0.843, 0.9649], ["O", 0.9805, 0.4449, 0.7237], ["Er", 0.8335, 0.462, 0.755], ["Y", 0.1024, 0.9588, 0.6336], ["O", 0.5882, 0.289, 0.8396], ["Y", 0.1567, 0.6015, 0.696], ["Y", 0.7379, 0.7163, 0.757], ["O", 0.5053, 0.0011, 0.9657], ["Er", 0.974, 0.1657, 0.8645], ["O", 0.5926, 0.0011, 0.805], ["O", 0.9345, 0.698, 0.7632], ["O", 0.3737, 0.0176, 0.7488], ["O", 0.1456, 0.3656, 0.8416], ["Y", 0.3344, 0.8337, 0.6394], ["O", 0.6246, 0.0729, 0.9108], ["O", 0.9965, 0.0279, 0.6066], ["Er", 0.5163, 0.7815, 0.7004], ["O", 0.3191, 0.1363, 0.9107], ["Y", 0.2269, 0.3243, 0.6953], ["O", 0.9209, 0.181, 0.8057], ["Y", 0.3624, 0.3602, 0.9356], ["O", 0.8291, 0.3009, 0.6579], ["O", 0.6675, 0.8346, 0.6059], ["O", 0.1755, 0.8382, 0.6075], ["O", 0.4924, 0.4948, 0.8527], ["O", 0.9235, 0.4478, 0.9079], ["Er", 0.7923, 0.9512, 0.8033], ["O", 0.3351, 0.5642, 0.7104], ["O", 0.1025, 0.9362, 0.7218], ["O", 0.3292, 0.164, 0.9648], ["O", 0.8256, 0.1606, 0.6065], ["O", 0.6933, 0.7145, 0.7101], ["Y", 0.7428, 0.9797, 0.9343], ["O", 0.8459, 0.1749, 0.964], ["Y", 0.3775, 0.8629, 0.8239], ["Y", 0.9965, 0.2539, 0.6381], ["O", 0.3268, 0.6788, 0.6067], ["O", 0.6559, 0.8261, 0.9664], ["O", 0.6528, 0.0254, 0.7135], ["O", 0.6566, 0.3197, 0.6085], ["O", 0.406, 0.4126, 0.6659], ["Y", 0.4725, 0.3034, 0.6364], ["O", 0.4122, 0.9934, 0.8588], ["O", 0.9753, 0.1739, 0.6889], ["O", 0.9925, 0.4894, 0.9647], ["O", 0.3386, 0.8324, 0.6939], ["O", 0.1631, 0.1222, 0.8484], ["Y", 0.8125, 0.4999, 0.9415], ["O", 0.8401, 0.6669, 0.6082], ["O", 0.1546, 0.442, 0.6636], ["O", 0.9951, 0.0064, 0.9653], ["Er", 0.5183, 0.1542, 0.9358], ["Y", 0.3376, 0.5267, 0.6345], ["Er", 0.6828, 0.7202, 0.8613], ["O", 0.8469, 0.6803, 0.9652], ["Er", 0.5789, 0.0119, 0.7567], ["O", 0.6304, 0.4882, 0.7619], ["Y", 0.935, 0.692, 0.8156], ["Er", 0.6132, 0.9779, 0.8722], ["O", 0.1713, 0.8054, 0.8039], ["Y", 0.5805, 0.4523, 0.8144], ["Er", 0.75, 0.2367, 0.8142]]}, "definitions": "The barrier for holes is the channel's valence edge less the insulator's, and that for electrons is the insulator's conduction edge less the channel's. By our own rule, the glass's valence edge passes over one filled level for every 20 anions, which in oxides usually puts it 0.2 to 0.7 eV under the highest, and with nitrogen can put it further. Its conduction edge passes over up to as many empty levels that are spread over fewer than ten atoms.", "run_times": ["r²SCAN and HSE06 on the channel's crystal in our DFT code (8 atoms): 8 s on 16 vCPUs (Intel Xeon).", "melt, quench and vibrations of the glass with PET-MAD, 6 runs (100 atoms): 2,174 to 2,250 s each on 4 vCPUs (AMD EPYC).", "r²SCAN relaxation of the glass in our DFT code, 6 runs (100 atoms): 109 to 441 s each on 16 vCPUs (AMD EPYC, Intel Xeon).", "levels of the glass in our DFT code, once with HSE06 and twice with dielectric-dependent PBE0, 6 runs (100 atoms): 219 to 550 s each on 16 vCPUs (AMD EPYC, Intel Xeon).", "melt and quench of the insulator on the channel with PET-MAD, 10 runs (275 atoms): 1,097 to 1,901 s each on 16 vCPUs (AMD EPYC).", "r²SCAN relaxation of the stack in our DFT code, 10 runs (371 atoms): 207 to 503 s each on 16 vCPUs (AMD EPYC, Intel Xeon)."]}